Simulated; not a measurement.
{"formula": "La3Ru2Cu", "space_group": "P4/mmm", "property": "orbital make-up of the electronic states", "method": {"name": "r²SCAN, with Löwdin's projections of the states", "program": "our DFT code", "known_error": "In our tests on 61 crystals, our DFT code and VASP agreed within 0.05 eV on a centre and 1 point on a share nine times in ten, but another choice of orbitals often changes a share by 10 to 60% of itself, and typically moves a centre by 0.1 eV, or by 0.3 for an early metal's d and 0.7 for a metal's p."}, "notes": ["Our DFT code projects the states on free atoms' orbitals, made orthogonal by Löwdin's method, and our own script averages over energy, so counts and shares are approximate.", "A shell's centre is the mean energy of the middle 80% of its filled states, over all its element's atoms, and its marks are the means around their 10% and 90% points. Its count includes its share of the bonds, so a formally empty shell has one too.", "Energies are from the Fermi level, and states are counted down to −12 eV, or −17 for La 5d. A shell may have gaps between its marks, so its centre is a mean and needn't be a level. Weight in a distant band can pull a mark far out, and the centre too.", "Densities of states are of both spins, and are converged to about 5%, except beside narrow peaks and in dips. Those at the Fermi level are averaged over about 0.1 eV, so beside a steep edge they take in its tail.", "The rest of the states lies in shells that aren't named, such as most elements' outer s, or in no orbital, as between the atoms. Most metals' empty p shells aren't projected on, so their neighbours' counts and shares take in part of that weight.", "The d shell of La is wide enough to take in part of the neighbours' states, so its weight in the filled states and at the Fermi level can be too high.", "The f shell of La is empty in the free atom, so its count is mixed in from other states, and its weight in the filled states and at the Fermi level depends much on the projection."], "structure": {"cell": {"a": 3.517, "c": 11.171}, "sites": [["La", "1a", 0, 0, 0], ["La", "2g", 0, 0, 0.3212], ["Ru", "2h", 0.5, 0.5, 0.1691], ["Cu", "1d", 0.5, 0.5, 0.5]], "relaxed_in": "r²SCAN", "starting_structure": "a calculated one from the Alexandria database"}, "values": {"filled_shells": {"La 5d": {"electrons_per_atom": 2.2, "centre_eV": -2.18, "lower_mark_eV": -3.7, "upper_mark_eV": -0.7}, "La 4f": {"electrons_per_atom": 0.2, "centre_eV": -1.55, "lower_mark_eV": -2.9, "upper_mark_eV": -0.5}, "Ru 4d": {"electrons_per_atom": 7.4, "centre_eV": -1.7, "lower_mark_eV": -2.8, "upper_mark_eV": -0.9}, "Cu 3d": {"electrons_per_atom": 9.7, "centre_eV": -3.07, "lower_mark_eV": -3.3, "upper_mark_eV": -2.5}}, "states_at_the_fermi_level_per_eV_per_atom": 0.4, "mean_states_per_eV_per_atom_in_ranges_from_the_fermi_level": {"−1.5 to 0 eV": 1.11, "−0.3 to 0 eV": 0.37, "0 to 0.3 eV": 0.58, "0 to 1.5 eV": 0.83}, "shares_at_the_fermi_level_percent": {"La 5d": 40, "Ru 4d": 31, "La 4f": 6, "Cu 3d": 2, "the rest": 21}, "states_at_the_fermi_level_per_eV_per_atom_of_its_element": {"La 5d": 0.32, "La 4f": 0.045, "Ru 4d": 0.38, "Cu 3d": 0.046}}, "ground_state": {"method": "r²SCAN", "program": "our DFT code", "energy_above_hull_meV_per_atom": 108, "magnetic_order": "none"}, "notes_on_the_results": {"notes": ["Within 1.5 eV of the Fermi level the density of states, per eV and atom and averaged over about 0.1 eV, is highest (2.40) at −1.35 eV. Within 1.5 eV of the Fermi level it is lowest (0.36) at −0.10 eV."]}, "run_times": {"this_property": ["Our DFT code, r²SCAN single point with density of states (6 atoms, 400 k-points, 2,166-point k-mesh for the density of states): 38 s on 4 vCPUs (AMD EPYC)."]}}